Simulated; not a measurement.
{"formula": "Cu5Ga", "space_group": "C2/m", "property": "orbital make-up of the electronic states", "method": {"name": "r²SCAN, with Löwdin's projections of the states", "program": "our DFT code", "known_error": "In our tests on 61 crystals, our DFT code and VASP agreed within 0.05 eV on a centre and 1 point on a share nine times in ten, but another choice of orbitals often changes a share by 10 to 60% of itself, and typically moves a centre by 0.1 eV, or by 0.3 for an early metal's d and 0.7 for a metal's p."}, "notes": ["Our DFT code projects the states on free atoms' orbitals, made orthogonal by Löwdin's method, and our own script averages over energy, so counts and shares are approximate.", "A shell's centre is the mean energy of the middle 80% of its filled states, over all its element's atoms, and its marks are the means around their 10% and 90% points. Its count includes its share of the bonds, so a formally empty shell has one too.", "Energies are from the Fermi level, and states are counted down to −12 eV, or −17 for Ga 4s and Ga 4p. A shell may have gaps between its marks, so its centre is a mean and needn't be a level. Weight in a distant band can pull a mark far out, and the centre too.", "Densities of states are of both spins, and are converged to about 5%, except beside narrow peaks and in dips. Those at the Fermi level are averaged over about 0.1 eV, so beside a steep edge they take in its tail.", "The rest of the states lies in shells that aren't named, such as most elements' outer s, or in no orbital, as between the atoms. Most metals' empty p shells aren't projected on, so their neighbours' counts and shares take in part of that weight."], "values": {"filled_shells": {"Cu 3d": {"electrons_per_atom": 9.8, "centre_eV": -3.26, "lower_mark_eV": -4.7, "upper_mark_eV": -2.1}, "Ga 4s": {"electrons_per_atom": 1.4, "centre_eV": -7.27, "lower_mark_eV": -10.0, "upper_mark_eV": -1.4}, "Ga 4p": {"electrons_per_atom": 2.9, "centre_eV": -4.17, "lower_mark_eV": -7.4, "upper_mark_eV": -0.6}}, "states_at_the_fermi_level_per_eV_per_atom": 0.29, "mean_states_per_eV_per_atom_in_ranges_from_the_fermi_level": {"−1.5 to 0 eV": 0.34, "−0.3 to 0 eV": 0.31, "0 to 0.3 eV": 0.28, "0 to 1.5 eV": 0.25}, "shares_at_the_fermi_level_percent": {"Cu 3d": 29, "Ga 4p": 27, "Ga 4s": 5, "the rest": 38}, "states_at_the_fermi_level_per_eV_per_atom_of_its_element": {"Cu 3d": 0.1, "Ga 4s": 0.087, "Ga 4p": 0.47}}, "structure": {"cell": {"a": 8.12, "b": 3.649, "c": 5.113, "beta": 109.33}, "sites": [["Cu", "2a", 0, 0, 0], ["Cu", "4i", 0.3322, 0, 0.6701], ["Cu", "4i", 0.3339, 0, 0.1639], ["Ga", "2c", 0, 0, 0.5]], "relaxed_in": "r²SCAN", "starting_structure": "a calculated one from the Alexandria database"}, "ground_state": {"method": "r²SCAN", "program": "our DFT code", "energy_above_hull_meV_per_atom": 7, "magnetic_order": "none"}, "notes_on_the_results": {"notes": ["Within 1.5 eV of the Fermi level the density of states, per eV and atom and averaged over about 0.1 eV, is highest (0.46) at the lower end of that range. Within 1.5 eV of the Fermi level it is lowest (0.22) at the upper end of that range.", "The remaining notes are on the crystal's structure and ground state.", "The crystal lies 7 meV per atom above another structure of this formula, one built by analogy with a form of Cu₅Al, in space group P-62m."]}, "run_times": {"this_property": ["Our DFT code, r²SCAN single point with density of states (6 atoms, 968 k-points, 5,600-point k-mesh for the density of states): 50 s on 16 vCPUs (Intel Xeon)."]}}